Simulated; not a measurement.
{"formula": "TlMnAuCl6", "space_group": "C2", "property": "effective masses", "method": {"name": "r²SCAN+U+rVV10 without spin–orbit coupling or phonons, as the bare bands' conductivity masses, averaged over each edge's carriers at 300 K", "program": "The DFT code and BoltzTraP2 26.3.1", "known_error": "We have no test on magnets, whose masses depend strongly on the functional and the U."}, "notes": ["A carrier's mass is the harmonic mean over directions.", "The distance to the next band is the least at one k-point, among the states within 0.1 eV of the edge.", "The moments are held in their order, which a real crystal may have lost at 300 K. Another order, even of nearly the same energy, can halve or double a heavy mass.", "These masses can depend strongly on the U, and with the same U two codes differed by a quarter in one of our tests. Real carriers in such a crystal may hop as small polarons, which are left out.", "The remaining notes are on the crystal's structure and ground state.", "In our tests on five chlorides and bromides, the gap in r²SCAN with a U was up to 1.5 eV too narrow.", "r²SCAN+U+rVV10 can choose the wrong magnetic order, or give one to a crystal that really has none."], "caution": "Some of these results are doubtful; see the notes after them.", "structure": {"cell": {"a": 7.008, "b": 10.497, "c": 6.997, "beta": 96.88}, "sites": [["Tl", "2a", 0, 0, 0], ["Mn", "2b", 0, 0.3135, 0.5], ["Au", "2b", 0, 0.677, 0.5], ["Cl", "4c", 0.1412, 0.5164, 0.693], ["Cl", "4c", 0.1678, 0.1997, 0.7624], ["Cl", "4c", 0.1822, 0.8302, 0.6779]], "relaxed_in": "r²SCAN+U+rVV10 (U = 1.7 eV on Mn)", "starting_structure": "a calculated one from the Alexandria database"}, "values": {"electron_mass_mₑ": 2.1, "electron_masses_by_direction_mₑ": {"at 5° from [101]": 1.2, "along b": 1.9, "at 5° from [10−1]": 12}, "electron_density_of_states_mass_mₑ": 3.6, "effective_density_of_conduction_states_at_300_K_per_cm3": 1.7e+20, "distance_to_the_next_conduction_band_of_its_spin_eV": 0.07, "hole_mass_mₑ": 2.7, "hole_masses_by_direction_mₑ": {"at 8° from [10−1]": 1.9, "along b": 2.0, "at 8° from [101]": 15}, "hole_density_of_states_mass_mₑ": 4.0, "effective_density_of_valence_states_at_300_K_per_cm3": 2e+20, "distance_to_the_next_valence_band_of_its_spin_eV": 0.08}, "ground_state": {"method": "r²SCAN+U+rVV10", "program": "dft", "energy_above_hull_meV_per_atom": 86, "magnetic_order": "antiferromagnetic", "kind_of_order_is_decided_in_this_method": false}, "notes_on_the_results": {"notes": ["The gap of these bands, 0.91 eV, is well under HSE06's, 1.59, but HSE06 can overstate the gaps of such compounds, so either may be the nearer.", "The magnetic cell is twice as large as the crystal's primitive cell. That folds the bands, so the next band can be the same one, brought from another wavevector.", "The remaining notes are on the crystal's structure and ground state.", "The magnetic order is undecided, since the lowest states are too close to rank with confidence.", "The gap depends on the order: in r²SCAN+U+rVV10 and on the same k-points, another state, with a net moment of 5.0 μB per formula unit, has a gap that is 0.19 eV narrower."]}, "run_times": {"this_property": ["r²SCAN+U+rVV10 single point with band energies, 6 runs (18 atoms, 98 k-points, spin-polarised): from 15 s (bands at 2 k-points) to 2.8 min (bands at 272 k-points) on 16 vCPUs, summing to 8.3 min.", "BoltzTraP2, band interpolation and Boltzmann transport (18 atoms, 12 bands, 539 irreducible k-points): 5 s on 4 vCPUs (Intel Xeon).", "Together these used 2.2 vCPU-hours."]}}